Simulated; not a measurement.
{"formula": "RaBe2P2", "space_group": "I4/mmm", "property": "refractive index and optical absorption", "method": {"name": "r²SCAN by independent particles, moved to HSE06's gap, without excitons, local fields, phonons or spin–orbit coupling", "program": "dft", "known_error": "In our tests on 54 crystals with direct gaps over 1.2 eV, it missed the refractive index measured below the gap by 3% on average, while Abbe numbers were about a quarter too high, and absorption near the edge was often only half the measured."}, "notes": ["The remaining notes are on the crystal's structure and ground state.", "Nearly all the compounds of Ra from which the hull is built are copies of like elements' compounds, so a missing competing phase is likelier than usual."], "caution": "Some of these results are doubtful; see the notes after them.", "values": {"refractive_index_at_long_wavelengths": 3.0, "electronic_permittivity": 9.03, "refractive_index_at_589_nm": 3.18, "refractive_index_at_589_nm_by_polarisation": {"across c": 3.1, "along c": 3.33}, "birefringence_at_long_wavelengths": 0.115, "birefringence_at_589_nm": 0.225, "abbe_number": null, "onset_of_direct_absorption_at_1_per_μm_eV": 1.18, "onset_above_band_gap_eV": 0.21, "onset_of_direct_absorption_at_10_per_μm_eV": 2.83, "direct_absorption_at_589_nm_per_μm": 3.3, "efficiency_of_an_ideal_solar_cell_0.5_μm_thick_by_direct_absorption_percent": 24.9}, "structure": {"cell": {"a": 3.796, "c": 13.127}, "sites": [["Ra", "2a", 0, 0, 0], ["Be", "4d", 0, 0.5, 0.25], ["P", "4e", 0, 0, 0.3432]], "relaxed_in": "r²SCAN", "starting_structure": "a guess, made by putting other elements into another crystal's structure, with its cell estimated from like compounds, by learned potentials and a fit to DFT's volumes"}, "ground_state": {"method": "r²SCAN", "program": "dft", "energy_above_hull_meV_per_atom": 0, "magnetic_order": "none"}, "notes_on_the_results": {"notes": ["Every transition is moved up by 0.30 eV, which makes the least direct gap 1.17 eV, as in HSE06. The band gap in HSE06 is 0.98 eV, and without phonons nothing is absorbed between the two.", "The transition across r²SCAN's least direct gap, at Γ, is allowed: its Kane energy 2|p|²/m is 2.68 eV, as a mean over polarisations (4.0 across c and 0.00 along c). That is summed over the 2 transitions within about 0.03 eV of the lowest.", "Some polarisation reaches 1 per μm at 1.17 eV, and at 1.71 eV all of them do, a spread of 0.54 eV. By axis, it is first reached at 1.17 eV across c and 1.71 eV along c.", "Up to 8 eV, the mean ε₂, smoothed by 0.1 eV, has peaks of 1.7 at 1.4 eV and 21 at 5.1 eV.", "Light of 589 nm lies above the direct gap, so the index there is the real part of a complex one, which we haven't tested and which can change fast with the wavelength. The mean index rises by 0.2146 from 656 to 486 nm, for an Abbe number of 10.2, which doesn't count, since the crystal absorbs at or near those wavelengths.", "Sunlight (AM1.5G) offers 49.6 mA/cm² above the band gap of 0.98 eV, of which a film 500 nm thick on a mirror, with no reflection at its front, absorbs 39.8 by direct transitions. With only the radiative loss of a perfect absorber with that gap, a film's efficiency would be 24.9%.", "Spin–orbit coupling, which is left out, narrows the least direct gap by 0.07 eV, and may move the onsets by as much.", "The onsets share the error of HSE06's gap. In our tests on 27 semiconductors to which it gave under 1 eV, HSE06 missed the measured gap by 0.2 eV on average.", "The remaining notes are on the crystal's structure and ground state.", "At its size, the gap in r²SCAN is typically 20 to 40% too narrow, by our tests, and can be under half the real one."]}, "run_times": {"this_property": ["HSE06 single point with band energies (5 atoms, 147 k-points, bands at 1 k-point): 18 s on 16 vCPUs (Intel Xeon).", "r²SCAN single point with independent-particle optics, 2 runs (5 atoms, 400 k-points): 12 s (1 k-point for the optics, 13 empty bands) and 2.4 min (25 empty bands, k·p interpolation between the k-points) on 4 vCPUs (Intel Xeon).", "Together these used 15 vCPU-minutes."]}}